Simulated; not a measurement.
{"material": "amorphous SiO₂/largely crystalline HfO₂ with an oxide layer of 75% Sr and 25% Y", "family": "dipole layers between amorphous silica and largely crystalline hafnia", "design": {"dopant": "Y", "codopant": "Sr", "share": 75}, "added_cations_1e14_per_cm2": {"Sr": 5.44, "Y": 1.81}, "method": "Learned potentials made this structure. NEP89 quenched the two films, and PET-MAD relaxed them, and then, with every mass set to 25 u, melted the middle of the stack at 5000 K, held it at 3200 K for 4.5 ps, cooled it to 1400 K in 9 ps and then to 100 K, and relaxed it. r²SCAN at 500 eV (PAW, Γ point, dipole correction) then relaxed it for up to 12 steps, towards 0.12 eV/Å. Atoms tagged 0 stayed where the potentials put them, and those tagged 2 moved as one body. The undoped stacks' and crystalline oxides' values were calculated beforehand in the DFT code, with the same PAW files. A threshold shift is the vacuum step of a blank, which is the same stack with a layer of HfO₂, less this stack's.", "check_against_measurements": "This method missed its check: for six elements, differences between mean shifts were 0.32 V off, where 0.25 was allowed and predicting no change gives 0.44. That supports a large change's direction, and not its size. The other quantities are unchecked. Measured with Sr alone, in other stacks: the most negative of five caps of unknown dose (Kirsch et al., Applied Physics Letters, 2008), whose shifts were 0.25 to 0.6 V in size (Sivasubramani et al., VLSI Symposium 2007). Measured with Y alone, in other stacks: −0.14 V for 0.1 nm of its oxide, and −0.22 V for 0.7 nm (Zheng et al., IEEE Transactions on Electron Devices, 2022).", "limits": "There is no silicon channel, gate metal or fixed charge, and the layer was put at the interface by hand. The potentials have no explicit long-range electrostatics. PET-MAD's energies favour large dipoles more than r²SCAN's do, so it probably exaggerates differences between layers. The slab's free faces can set its gap. The melt's height is fixed by an assumed volume for each oxide, which the added thickness mostly repeats.", "note": "This is one small glass. Its step scatters from glass to glass by 0.6 to 1.2 V, depending on the layer, so only the mean of many is a prediction. A state's shares are as the DFT code divides it among the atoms, and another division would give other shares.", "zero_of_the_shifts": "The blank only adds HfO₂ to HfO₂, which should shift nothing, yet its vacuum step lies 0.26 ± 0.05 V from that of the stack with no layer, for an unknown cause. So the zero of these shifts is unsure by about that much, and those from the blank were mostly more negative than the measured ones.", "threshold_shift_of_all_cells_V": {"mean": -1.021, "standard_error": 0.069, "cells": 126, "mean_from_the_stack_with_no_layer": -0.76}, "r2SCAN": {"vacuum_step_hafnia_less_silica_eV": 0.227, "slab_gap_eV": 3.894, "highest_filled_state_shares": {"O": 0.95, "Si": 0.0, "Hf": 0.04, "Sr": 0.01, "Y": 0.0}, "lowest_empty_state_shares": {"O": 0.66, "Si": 0.17, "Hf": 0.02, "Sr": 0.11, "Y": 0.04}, "threshold_shift_V": -1.645, "largest_force_left_eV_per_angstrom": 0.396, "dopants": {"Sr": {"effective_coordination_number": 5.66, "oxygen_bond_angstrom": 2.51, "share_of_its_oxygens_on_Si": 0.45, "share_of_its_oxygens_on_Hf": 0.62}, "Y": {"effective_coordination_number": 4.48, "oxygen_bond_angstrom": 2.239, "share_of_its_oxygens_on_Si": 0.67, "share_of_its_oxygens_on_Hf": 0.33}}, "Si_O_Si_bridges": 44, "oxygens_on_one_Si": 9, "O_O_bonds": 0}, "structure_from_the_learned_potentials": {"cell_angstrom": [10.5, 10.5, 29.0], "elements": "O O O O O O Si O O O O O Si Si O O Si O O Si O O Si Si O O O Si O Si Si O O O O O Si O O O Si O O Si Si Si O Si Si Si Si Si O O Si Si O O O O O Si O O Si O O O O O O O Hf O Hf Hf O Hf Hf Hf O Hf O O O O O O O Hf Hf O Hf Hf O O O O Hf O O O Hf O O O O Hf O O O O O Hf O O O Hf Hf Hf O Hf O O O Hf Hf O O O O O O O O O O Hf Hf O O O Hf O Sr O O Sr O Y Sr O Y Sr Sr O O O O O Sr", "tags": "11011101000011110100001111110101011001101010001011111001111110011000000121112121222212212121211121221121211211122111211112222122112212222121112211111111111111111", "positions_angstrom": [[9.261, 2.132, 11.73], [2.483, 0.262, 13.029], [5.738, 10.232, 6.242], [5.032, 6.084, 16.322], [4.0, 4.949, 10.083], [3.509, 10.305, 10.592], [6.43, 6.566, 7.47], [1.875, 3.482, 14.471], [1.25, 0.537, 7.355], [0.655, 1.933, 5.235], [3.642, 8.702, 6.68], [6.142, 5.999, 8.992], [6.306, 3.399, 13.192], [4.822, 6.334, 9.882], [10.062, 1.326, 9.009], [5.316, 9.439, 12.564], [0.728, 7.141, 7.871], [2.165, 1.809, 9.449], [9.621, 7.134, 5.324], [8.644, 1.46, 8.209], [10.139, 5.967, 7.628], [3.02, 0.403, 5.562], [4.02, 3.689, 11.102], [8.335, 9.201, 11.926], [5.302, 7.185, 13.957], [7.342, 7.924, 12.361], [0.442, 7.248, 12.102], [1.712, 4.291, 13.111], [0.461, 9.756, 5.129], [6.025, 6.125, 15.034], [0.999, 1.764, 8.392], [2.563, 3.661, 11.873], [2.16, 6.698, 7.219], [0.851, 7.398, 9.474], [6.686, 2.198, 12.008], [4.944, 6.432, 6.756], [1.363, 0.512, 5.738], [7.769, 2.114, 9.478], [6.038, 4.619, 14.47], [7.773, 0.113, 7.983], [3.601, 1.045, 9.559], [8.379, 9.39, 5.813], [7.99, 3.968, 13.206], [7.14, 9.61, 6.87], [4.124, 10.233, 6.619], [3.674, 7.267, 7.391], [4.965, 10.041, 15.487], [10.28, 2.947, 6.219], [0.277, 8.189, 10.749], [1.711, 7.418, 13.162], [2.5, 9.784, 11.763], [7.835, 1.626, 11.044], [2.139, 5.856, 13.392], [0.056, 8.493, 7.276], [9.87, 8.713, 5.823], [5.685, 7.908, 12.516], [9.202, 8.478, 10.732], [7.737, 0.004, 11.19], [5.101, 4.031, 12.254], [1.283, 8.179, 14.508], [9.081, 9.501, 13.326], [9.252, 5.818, 6.272], [8.962, 2.128, 6.757], [5.176, 6.985, 11.3], [9.393, 3.115, 12.996], [9.746, 4.379, 5.628], [3.961, 7.389, 8.986], [6.796, 8.162, 7.533], [7.65, 5.815, 6.678], [4.055, 0.388, 8.113], [0.745, 3.134, 7.535], [1.047, 9.586, 11.028], [5.262, 6.635, 22.34], [8.794, 1.632, 20.146], [5.296, 0.361, 18.574], [8.676, 5.618, 18.195], [5.261, 2.751, 23.814], [7.072, 8.296, 19.751], [3.511, 4.047, 23.444], [0.396, 3.107, 16.116], [1.762, 2.751, 23.816], [7.013, 9.298, 23.441], [0.012, 0.268, 22.055], [7.011, 2.797, 21.859], [6.989, 1.71, 18.181], [5.264, 8.003, 23.812], [5.261, 10.443, 23.866], [5.31, 9.46, 20.057], [3.51, 2.796, 21.859], [1.875, 5.678, 18.498], [3.512, 9.297, 23.441], [8.759, 9.436, 19.937], [7.009, 4.047, 23.444], [0.043, 2.876, 19.813], [6.998, 9.687, 18.095], [5.275, 6.914, 20.149], [3.512, 0.269, 22.052], [3.679, 4.521, 18.273], [8.76, 6.633, 22.342], [0.015, 8.047, 21.855], [1.765, 6.839, 20.221], [1.779, 1.718, 20.183], [0.012, 9.295, 23.443], [6.877, 4.404, 18.0], [3.513, 5.52, 22.055], [3.79, 9.595, 18.059], [8.903, 4.18, 19.588], [1.761, 6.633, 22.339], [9.309, 4.42, 16.576], [10.313, 9.515, 17.993], [7.494, 6.724, 15.286], [8.762, 8.002, 23.813], [8.761, 10.444, 23.871], [7.044, 3.062, 19.698], [1.566, 4.457, 16.876], [0.032, 6.624, 18.197], [0.012, 2.795, 21.862], [8.791, 0.311, 18.326], [10.493, 8.245, 19.655], [3.587, 3.029, 19.717], [8.768, 0.379, 16.199], [5.263, 1.384, 22.341], [3.513, 8.046, 21.857], [1.761, 5.193, 23.867], [5.261, 5.193, 23.868], [5.32, 5.712, 18.515], [1.761, 1.383, 22.343], [8.763, 2.752, 23.816], [8.737, 6.876, 20.132], [5.281, 1.652, 20.207], [8.758, 5.193, 23.87], [7.01, 5.519, 22.054], [3.412, 7.017, 18.198], [7.015, 8.048, 21.856], [1.761, 8.001, 23.81], [7.014, 0.271, 22.054], [1.762, 10.442, 23.869], [3.48, 8.378, 19.752], [0.01, 4.047, 23.446], [1.727, 9.304, 19.864], [7.069, 6.958, 18.171], [1.63, 4.156, 19.751], [8.764, 1.384, 22.345], [0.009, 5.519, 22.056], [9.068, 6.37, 13.581], [3.894, 1.882, 18.066], [0.058, 4.278, 12.774], [1.805, 0.442, 18.089], [9.711, 2.337, 14.387], [10.454, 0.054, 14.78], [7.54, 2.791, 16.074], [4.391, 2.286, 10.31], [4.602, 0.536, 13.712], [7.16, 9.126, 15.717], [3.806, 3.636, 16.022], [5.792, 2.286, 14.324], [1.28, 1.282, 15.885], [10.278, 2.092, 17.958], [2.832, 8.241, 12.303], [5.361, 4.188, 20.012], [3.521, 8.193, 16.018]]}, "structure_after_r2SCAN": {"cell_angstrom": [10.5, 10.5, 29.0], "elements": "O O O O O O Si O O O O O Si Si O O Si O O Si O O Si Si O O O Si O Si Si O O O O O Si O O O Si O O Si Si Si O Si Si Si Si Si O O Si Si O O O O O Si O O Si O O O O O O O Hf O Hf Hf O Hf Hf Hf O Hf O O O O O O O Hf Hf O Hf Hf O O O O Hf O O O Hf O O O O Hf O O O O O Hf O O O Hf Hf Hf O Hf O O O Hf Hf O O O O O O O O O O Hf Hf O O O Hf O Sr O O Sr O Y Sr O Y Sr Sr O O O O O Sr", "tags": "11011101000011110100001111110101011001101010001011111001111110011000000121112121222212212121211121221121211211122111211112222122112212222121112211111111111111111", "positions_angstrom": [[9.505, 1.997, 11.521], [2.524, 0.106, 13.019], [5.738, 10.232, 6.242], [5.495, 5.769, 16.076], [4.0, 5.035, 10.068], [3.628, 10.411, 10.6], [6.43, 6.566, 7.47], [2.242, 3.433, 14.319], [1.25, 0.537, 7.355], [0.655, 1.933, 5.235], [3.642, 8.702, 6.68], [6.142, 5.999, 8.992], [6.585, 3.406, 12.983], [4.856, 6.395, 9.902], [10.069, 1.285, 8.978], [5.301, 9.551, 12.624], [0.728, 7.141, 7.871], [2.176, 1.809, 9.442], [9.621, 7.134, 5.324], [8.644, 1.46, 8.209], [10.139, 5.967, 7.628], [3.02, 0.403, 5.562], [4.259, 3.684, 10.923], [8.528, 9.214, 11.839], [5.486, 7.301, 13.942], [7.424, 8.087, 12.35], [0.607, 7.205, 12.1], [2.016, 4.184, 12.95], [0.461, 9.756, 5.129], [6.393, 6.146, 14.794], [0.999, 1.764, 8.392], [2.901, 3.463, 11.796], [2.16, 6.698, 7.219], [0.934, 7.328, 9.458], [6.906, 2.053, 11.998], [4.944, 6.432, 6.756], [1.363, 0.512, 5.738], [7.808, 2.163, 9.442], [6.566, 4.898, 13.808], [7.773, 0.113, 7.983], [3.645, 1.098, 9.512], [8.379, 9.39, 5.813], [8.378, 3.666, 13.14], [7.14, 9.61, 6.87], [4.124, 10.233, 6.619], [3.674, 7.267, 7.391], [5.453, 10.244, 15.52], [10.28, 2.947, 6.219], [0.414, 8.13, 10.744], [1.981, 7.312, 13.033], [2.636, 9.73, 11.684], [8.016, 1.562, 10.96], [2.443, 5.758, 13.133], [0.056, 8.493, 7.276], [9.87, 8.713, 5.823], [5.776, 8.049, 12.49], [9.327, 8.341, 10.701], [7.917, -0.056, 10.999], [5.506, 4.01, 11.866], [1.726, 8.089, 14.408], [9.365, 9.554, 13.16], [9.252, 5.818, 6.272], [8.962, 2.128, 6.757], [5.311, 7.099, 11.266], [9.79, 2.892, 12.825], [9.746, 4.379, 5.628], [3.961, 7.389, 8.986], [6.796, 8.162, 7.533], [7.65, 5.815, 6.678], [4.055, 0.388, 8.113], [0.745, 3.134, 7.535], [1.182, 9.539, 10.935], [5.841, 6.408, 22.053], [9.362, 1.413, 19.863], [5.845, 0.147, 18.209], [9.226, 5.418, 17.95], [5.84, 2.524, 23.526], [7.623, 8.092, 19.455], [4.09, 3.82, 23.156], [0.858, 2.883, 15.918], [2.341, 2.524, 23.528], [7.592, 9.071, 23.154], [0.591, 0.041, 21.768], [7.59, 2.57, 21.572], [7.561, 1.488, 17.881], [5.843, 7.776, 23.524], [5.84, 10.216, 23.578], [5.887, 9.256, 19.721], [4.089, 2.569, 21.571], [2.415, 5.48, 18.29], [4.091, 9.07, 23.154], [9.315, 9.218, 19.648], [7.588, 3.82, 23.156], [0.62, 2.68, 19.552], [7.564, 9.455, 17.759], [5.828, 6.705, 19.877], [4.091, 0.042, 21.764], [4.2, 4.344, 18.083], [9.339, 6.406, 22.054], [0.594, 7.82, 21.567], [2.329, 6.647, 19.956], [2.361, 1.515, 19.896], [0.591, 9.068, 23.155], [7.431, 4.169, 17.729], [4.092, 5.292, 21.767], [4.292, 9.401, 17.815], [9.479, 3.952, 19.292], [2.34, 6.406, 22.052], [9.786, 4.206, 16.264], [10.875, 9.307, 17.698], [7.834, 6.804, 15.031], [9.341, 7.775, 23.525], [9.34, 10.217, 23.583], [7.609, 2.816, 19.418], [2.012, 4.174, 16.764], [0.58, 6.411, 17.921], [0.592, 2.568, 21.574], [9.343, 0.102, 18.046], [11.046, 8.042, 19.37], [4.146, 2.812, 19.466], [9.334, 0.279, 15.946], [5.842, 1.157, 22.053], [4.092, 7.819, 21.569], [2.34, 4.966, 23.579], [5.84, 4.966, 23.58], [5.891, 5.473, 18.282], [2.34, 1.156, 22.056], [9.342, 2.525, 23.529], [9.307, 6.653, 19.84], [5.856, 1.427, 19.892], [9.337, 4.966, 23.582], [7.589, 5.292, 21.766], [3.943, 6.826, 17.921], [7.594, 7.821, 21.568], [2.34, 7.774, 23.523], [7.593, 0.044, 21.766], [2.342, 10.215, 23.581], [4.033, 8.175, 19.486], [0.59, 3.82, 23.158], [2.272, 9.098, 19.601], [7.611, 6.713, 17.916], [2.179, 3.97, 19.559], [9.343, 1.157, 22.057], [0.588, 5.292, 21.768], [9.083, 6.078, 13.196], [4.441, 1.713, 17.78], [0.388, 4.113, 12.55], [2.348, 0.254, 17.848], [10.25, 2.098, 14.137], [11.061, -0.149, 14.542], [8.001, 2.6, 15.797], [4.55, 2.352, 10.014], [4.633, 0.646, 13.865], [7.654, 9.211, 15.29], [4.194, 3.479, 15.895], [5.888, 2.511, 14.209], [1.939, 1.108, 15.607], [10.838, 1.858, 17.706], [2.999, 8.164, 12.075], [5.942, 3.969, 19.748], [3.984, 8.077, 15.854]]}, "run_times": ["melt and quench of 2 cells with the learned potential PET-MAD, 64 runs (161 atoms): 2,506 to 7,075 s each on 4 vCPUs (AMD EPYC, Intel Xeon).", "r²SCAN relaxation, 128 runs (161 atoms): 135 to 1,122 s each on 16 vCPUs (AMD EPYC, Intel Xeon).", "HSE06 single point, 4 runs (161 atoms): 545 to 1,214 s each on 16 vCPUs (AMD EPYC, Intel Xeon)."]}